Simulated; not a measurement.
{"formula": "Tl2USnS4", "space_group": "P2/m", "property": "refractive index and optical absorption", "method": {"name": "r²SCAN+rVV10 by independent particles, moved to HSE06's gap, without excitons, local fields, phonons or spin–orbit coupling", "program": "dft", "known_error": "We have no test on magnets, and in our tests on 54 other crystals with direct gaps over 1.2 eV, it missed the refractive index measured below the gap by 3% on average."}, "notes": ["In a magnet one shift for all transitions is crude, and those within an ion's own shell, which colour many such crystals, are missing. With Tl and uranium, spin–orbit coupling could lower the edge by anything from almost nothing to about 1.2 eV, and no value from this spectrum is corrected for that. If p, d or f levels of Tl and uranium form a band edge, spin–orbit coupling mixes them, which can brighten a weak or forbidden transition, though not one that parity forbids, and can shrink the spread between polarisations. r²SCAN+rVV10 misplaces the f levels of uranium, so the transitions from or to them are unreliable.", "Spin–orbit coupling, which is left out, splits a partly filled f shell, and may change the gap and this spectrum markedly.", "The onsets share the error of HSE06's gap. We have no test on such magnets, and in our tests on four magnetic dioxides of actinides HSE06 missed the measured gap by 0.3 eV on average.", "The remaining notes are on the crystal's structure and ground state.", "A partly filled 5f shell has several states in r²SCAN, and a calculation can end in one that is up to 0.1 eV per atom above the lowest, with another gap and another ranking of the magnetic orders.", "The ground state's moments on uranium are the spins alone, without the orbital moments that spin–orbit coupling brings. The real moments on uranium, and their order, may be quite different, or they may vanish.", "r²SCAN puts the filled 5f levels of uranium too high and the empty ones too low, so the real gap may be much wider than r²SCAN's.", "r²SCAN+rVV10 can choose the wrong magnetic order, or give one to a crystal that really has none."], "values": {"refractive_index_at_long_wavelengths": 2.93, "electronic_permittivity": 8.57, "refractive_index_at_589_nm": 3.41, "refractive_index_at_589_nm_by_polarisation": {"at 6° from c": 3.1, "nearly perpendicular to the bc plane": 3.45, "along b": 3.65}, "birefringence_at_long_wavelengths": 0.127, "birefringence_at_589_nm": 0.555, "abbe_number": null, "onset_of_direct_absorption_at_1_per_μm_eV": 1.91, "onset_above_band_gap_eV": 0.62, "onset_of_direct_absorption_at_10_per_μm_eV": 2.33, "direct_absorption_at_589_nm_per_μm": 3.8, "efficiency_of_an_ideal_solar_cell_0.5_μm_thick_by_direct_absorption_percent": 15.4}, "structure": {"cell": {"a": 7.173, "b": 4.105, "c": 7.625, "beta": 107.54}, "sites": [["Tl", "1a", 0, 0, 0], ["Tl", "1e", 0.5, 0.5, 0], ["U", "1f", 0, 0.5, 0.5], ["Sn", "1g", 0.5, 0, 0.5], ["S", "2m", 0.2215, 0, 0.7009], ["S", "2n", 0.2445, 0.5, 0.2973]], "relaxed_in": "r²SCAN+rVV10", "starting_structure": "a calculated one from the Alexandria database"}, "ground_state": {"method": "r²SCAN+rVV10", "program": "dft", "energy_above_hull_meV_per_atom": 26, "magnetic_order": "antiferromagnetic"}, "notes_on_the_results": {"notes": ["Every transition is moved up by 0.84 eV, which makes the least direct gap 1.67 eV, as in HSE06. The band gap in HSE06 is 1.29 eV, and without phonons nothing is absorbed between the two.", "The transition across r²SCAN+rVV10's least direct gap is forbidden or nearly so: its Kane energy 2|p|²/m is under 0.01 eV. The first transition at that point whose mean Kane energy is 1 eV or more lies 2.25 eV higher.", "Some polarisation reaches 1 per μm at 1.85 eV, and at 2.03 eV all of them do, a spread of 0.18 eV. The first polarisation lies along b and the last nearly perpendicular to the bc plane, 90° apart.", "Up to 9 eV, the mean ε₂, smoothed by 0.1 eV, has peaks of 4.0 at 2.4 eV and 15 at 5.0 eV.", "Light of 589 nm lies above the direct gap, so the index there is the real part of a complex one, which we haven't tested and which can change fast with the wavelength. The mean index doesn't rise from 656 nm to 486, where it is 3.31 and 3.21, so it has no Abbe number.", "Sunlight (AM1.5G) offers 36.1 mA/cm² above the band gap of 1.29 eV, of which a film 500 nm thick on a mirror, with no reflection at its front, absorbs 17.2 by direct transitions. With only the radiative loss of a perfect absorber with that gap, a film's efficiency would be 15.4%. With so indirect a gap a real film also absorbs with a phonon's help, as silicon does, and could be far more efficient."]}, "run_times": {"this_property": ["HSE06 single point with band energies, 2 runs (16 atoms, 18 k-points, bands at 8 k-points, spin-polarised): 6.0 to 51 min each on 16 vCPUs.", "PBEsol+U single point, 3 runs (16 atoms, 6 k-points, spin-polarised): 22 s to 3.3 min each on 4 vCPUs (Intel Xeon), summing to 4.4 min.", "PBEsol+U search for the lowest filling of the orbitals (16 atoms, 6 k-points, spin-polarised, light settings): 7.5 min on 4 vCPUs (Intel Xeon).", "r²SCAN+rVV10 single point with independent-particle optics, 2 runs (16 atoms, 100 k-points, spin-polarised): 87 s (1 k-point for the optics, 49 empty bands) and 30 min (101 empty bands, k·p interpolation between the k-points) on 16 vCPUs (Intel Xeon).", "Together these used 24 vCPU-hours."]}}